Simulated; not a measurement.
{"formula": "FrAmNb2O7", "space_group": "Pmc2_1", "property": "magnetic ground state among collinear orders", "method": {"name": "r²SCAN", "program": "dft", "known_error": "On compounds of Ce, Yb and the actinides in our tests, it told rightly whether a magnet has a net moment or is an antiferromagnet in 29 of 41, and gave moments to 30 of 43 that have no magnetic order."}, "notes": ["The moments are spins alone, and a site's is that within a sphere whose radius is about 0.4 of its atom's shortest bond.", "A label such as O1 counts that element's sites, in the structure's order.", "The values with spin–orbit coupling rest on a further run, with no atom moved and the spins started along c. All the others leave it out.", "Nearly all the compounds of Am and Fr from which the hull is built are copies of like elements' compounds, so a missing competing phase is likelier than usual.", "A partly filled 5f shell has several states in r²SCAN, and a calculation can end in one that is up to 0.1 eV per atom above the lowest, with another gap and another ranking of the magnetic orders. In our tests against measurement, r²SCAN bound trivalent americium too weakly, by about 0.8 eV for each Am atom, and tetravalent by 0.4. So it can make americium divalent where it really isn't.", "The moments on americium are the spins alone, without the orbital moment. In trivalent americium, the usual kind, the orbital moment cancels the spin, so americium may really have no moment.", "r²SCAN puts the filled 5f levels of americium too high and the empty ones too low, so the real gap may be much wider than r²SCAN's, as it was by 1.5 to 2 eV in our tests of three dioxides."], "caution": "Some of these results are doubtful; see the notes after them.", "values": {"magnetic_order": "ferromagnetic", "kind_of_order_is_decided_in_this_method": false, "net_moment_μB_per_formula_unit": 6.0, "magnetisation_T": 0.41, "site_moments_μB": {"Am": 5.42, "O1": -0.03}, "with_spin_orbit": {"sizes_of_spin_moments_μB": {"Am": 5.22}, "net_spin_moment_μB_per_formula_unit": 5.83}, "without_it_on_the_same_k_points": {"sizes_of_spin_moments_μB": {"Am": 5.42}, "net_spin_moment_μB_per_formula_unit": 6.0}, "list_of_orders": [{"order": "spins opposed in none of the Am–Am pairs at 3.82 Å, none at 3.91 Å and all at 11.45 Å", "energy_meV_per_magnetic_atom": 0.0}, {"order": "parallel spins", "energy_meV_per_magnetic_atom": 0}, {"order": "spins opposed in all of the Am–Am pairs at 3.82 Å, all at 3.91 Å and all at 11.45 Å", "energy_meV_per_magnetic_atom": 2.0}, {"order": "spins opposed in all of the Am–Am pairs at 3.82 Å, all at 3.91 Å and none at 11.45 Å", "energy_meV_per_magnetic_atom": 2.0}]}, "structure": {"cell": {"a": 11.452, "b": 5.447, "c": 5.478}, "sites": [["Fr", "2a", 0, 0.2404, 0], ["Am", "2b", 0.5, 0.2444, 0.024], ["Nb", "4c", 0.3017, 0.2494, 0.49], ["O", "2b", 0.5, 0.1775, 0.4609], ["O", "4c", 0.1491, 0.2933, 0.4966], ["O", "4c", 0.3148, 0.0557, 0.1735], ["O", "4c", 0.3558, 0.4627, 0.7646]], "relaxed_in": "r²SCAN", "starting_structure": "a guess, made by putting other elements into another crystal's structure, with its cell estimated from like compounds, by learned potentials and a fit to DFT's volumes"}, "ground_state": {"method": "r²SCAN", "program": "dft", "energy_above_hull_meV_per_atom": 17}, "notes_on_the_results": {"notes": ["By their coarse meshes of k-points, the list's energies can be several meV off.", "The magnetic order is undecided, since the lowest states are too close to rank with confidence. One of them has opposed spins and no net moment, and the values are for another.", "This is the lowest state found from 13 collinear starts. The list's distances and energies, per Am, are from rougher runs with fewer k-points, on the structure relaxed from parallel spins. With the full k-points, and relaxed only where that promised a gain, the best other state lies within 0.1 meV per Am of it. In the rougher runs, an opposed order at +3.0 meV per Am has a gap in r²SCAN that is 0.15 eV wider than parallel spins'. The list leaves out further states, from +2.2 up."]}}